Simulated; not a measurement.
{"property": "hyperfine couplings of a paramagnetic defect, as ESR and ENDOR would see them", "host": "wurtzite AlN", "formula": "AlN", "defect": "K on a site of Al", "symbol": "K_Al", "charge": -1, "spin_S": "1/2", "method": "Every coupling is calculated by DFT, and not measured, in the plane-wave PAW program VASP 6.6.1 (a patched build), with the tensors as in Szász, Hornos, Marsman and Gali (Phys. Rev. B 88, 075202). Each is under its method's name: the screened hybrid HSE06; DD-PBE0, an unscreened hybrid with a share of 1/ε∞ = 0.236 of exact exchange (with ε∞ from r²SCAN in our DFT code); the meta-GGA r²SCAN; or the GGA PBEsol. With less exact exchange a trapped carrier tends to spread further. The cell has 160 sites, on r²SCAN's lattice from our DFT code, with the Γ point alone, a cutoff of 400 eV and the PAW files Al_GW, K_sv and N. The starting structure and the spin came from an earlier search over sites, shapes and spins, in r²SCAN and HSE06 in our DFT code. HSE06 relaxed it at that spin, aiming at forces under 0.05 eV/Å. Each method was then made self-consistent at that one structure and spin, from HSE06's orbitals. To show the one k-point's error, which is probably smaller in the hybrids, PBEsol was also run on a 2×2×2 Monkhorst–Pack mesh. The contact term includes VASP's perturbative term for the core's polarisation at N, which VASP finds with a GGA's potential in every method. It leaves out the frozen core's polarisation at Al and K. The calculation is scalar-relativistic, with no spin–orbit coupling, and so has no g shift and no orbital term. It has no vibrations either. Nuclear spins, moments and abundances are from EasySpin's table, after Stone (IAEA INDC(NDS)-0658 and 0650).", "lab_check": "For nuclei other than transition-metal guests' own, the method passed its check against 73 measured couplings of 45 centres: HSE06's median error in a coupling's size was 7%, with 65 within 30%. DD-PBE0's was 7%, r²SCAN's 10% and PBEsol's 19%. HSE06's median error in 16 measured quadrupole couplings' sizes was 8%, and 58 of 71 centres had the point group of their source's model. Signs weren't checked, and many of the measured values were read from abstracts or from others' tables. Another 8 measured centres have no finished calculation.", "known_error": "In tests in HSE06 on a few centres, the largest coupling of the atom with the most spin changed by up to 7% in a cell twice as large (5 centres, in SiC, AlN, Si₃N₄ and HfO₂), by up to 3% with a higher cutoff and finer grids (9 centres), and by under 1% when relaxed further (10). In the first two of those tests, weaker couplings changed by up to 11% and 6%. All of those were at the Γ point. For five more centres in smaller cells of InGaZnO₄, In₂O₃ and ZnO, three of them at a mean-value point, the higher cutoff and finer grids changed none by over 4%. In narrower gaps the spin reaches further, and the errors are larger: for Se⁺ in Si, in PBEsol, 512 sites on a mesh changed the nearest Si's coupling by about 20%, and a weaker one by over a factor of two. Each PAW file was tested on a few small radicals or free ions, against all-electron X2C in PySCF in the same functional, with the coupling's operator by our own code. Each isotope below has VASP's error in a for the worst test with s-like spin, and for the worst with pure p or d spin, whose a comes from polarisation alone, where there was such a test. Those errors are percentages of the all-electron HSE06 value, and a positive one lies on the side away from zero. With p or d spin, much of r²SCAN's and PBEsol's difference from HSE06 in a is this error in the core's treatment, so b and the atoms' spins compare the functionals more fairly. The field gradients weren't tested in that way. Quadrupole couplings of B, Zn, Ga, Ge and In may be somewhat off. Searching 47 defects again, with three times the random moves, found a state that was over 0.1 eV lower at 5 of their 154 stable charges (3%), all in oxides.", "definitions": "Couplings are for H = S·A·I, with the state's whole spin S, and include the sign of the isotope's magnetic moment. The isotropic part a is the contact term. The axial part b is half of the dipolar principal value of largest size, so an axial tensor has a + 2b along its axis and a − b across it. At g = 2, 28.0 MHz splits a line by 1 mT. Vzz is the electric field gradient's principal value of largest size, and η is |Vxx − Vyy|/|Vzz|. In the methods other than HSE06, b and Vzz are from the principal values whose axes lie nearest to HSE06's. An atom's spin is the net spin, in electrons, of all the space that is nearer to it than to any other atom, so a vacancy's is shared among its neighbours. The parts by angular momentum are those within its PAW sphere, which misses much of a diffuse orbital and can take in some of a neighbour's. Places are in Å from the defect's middle. They and the axes are in the Cartesian frame of the primitive cell below. A small v is a vacancy.", "notes": ["The quadrupole coupling of Al may be somewhat too small, through its PAW file."], "structure_in_HSE06": {"in_words": "One K lies on a 4-fold site of Al, with 5 N at 2.29 to 3.10 Å.", "atoms_as_element_x_y_z_spin": ["K 0.00 0.00 0.00 0.05", "N -1.84 1.08 -0.83 0.79", "N 2.01 1.00 -0.76 0.01", "N 0.16 -2.24 -0.77 0.01", "N 0.15 -0.08 2.42 0.00"]}, "spin_on_all_atoms_by_element": {"HSE06": {"Al": 0.0, "K": 0.05, "N": 0.95}, "DD-PBE0": {"Al": 0.0, "K": 0.05, "N": 0.95}, "r²SCAN": {"Al": -0.01, "K": 0.05, "N": 0.96}, "PBEsol": {"Al": 0.02, "K": 0.05, "N": 0.93}, "PBEsol on the mesh": {"Al": 0.02, "K": 0.05, "N": 0.93}}, "isotopes": {"³⁹K": {"I": "3/2", "γ/2π_MHz/T": 1.989, "Q_barn": 0.0585, "natural_abundance_percent": 93.2581, "tests_on_radicals": {"with s-like spin": {"all_electron_a_in_HSE06_MHz": 217, "VASP's_error_percent": {"HSE06": -9, "r²SCAN": -9, "PBEsol": -7}}}}, "¹⁴N": {"I": "1", "γ/2π_MHz/T": 3.078, "Q_barn": 0.02044, "natural_abundance_percent": 99.632, "tests_on_radicals": {"with s-like spin": {"all_electron_a_in_HSE06_MHz": 127, "VASP's_error_percent": {"HSE06": 2, "r²SCAN": 13, "PBEsol": 5}}, "with pure p spin": {"all_electron_a_in_HSE06_MHz": 26.2, "VASP's_error_percent": {"HSE06": 6, "r²SCAN": 67, "PBEsol": 22}}, "VASP's_error_in_b_in_HSE06_percent": 3}}, "²⁷Al": {"I": "5/2", "γ/2π_MHz/T": 11.103, "Q_barn": 0.1466, "natural_abundance_percent": 100.0, "tests_on_radicals": {"with s-like spin": {"all_electron_a_in_HSE06_MHz": 640, "VASP's_error_percent": {"HSE06": -1, "r²SCAN": -5, "PBEsol": 0}}, "with pure p spin": {"all_electron_a_in_HSE06_MHz": -118, "VASP's_error_percent": {"HSE06": 4, "r²SCAN": 11, "PBEsol": -4}}, "VASP's_error_in_b_in_HSE06_percent": 0}}}, "about_the_shells": "No symmetry was imposed on the runs. The approximate point group has those of the crystal's operations that keep the nearby atoms within 0.07 Å (0.2 Å in a flexible network, if its bonds match), and the main spins and their couplings within 15%, in HSE06 or on a mesh if one was run. Spins and tensors are averaged over it, since the supercell and its k-point often have less symmetry than the defect. Where they split like nuclei by more than that, the group found is too low. A shell is the nuclei of one element that lie about as far from the defect's middle and whose principal values match within about 5% of the largest, by symmetry or by chance. Its values are their mean, and its place, neighbours and axis are those of one of them. Only the defect's own atoms, those with the most spin and the most strongly coupled are given, and none that lies nearly as close to the defect's image in the next cell. The values are for one frozen structure, whose spin can be gathered on fewer atoms than ESR finds. A real centre that hops or tunnels between like distortions shows their average, and one on another of the host's sites may differ.", "approximate_point_group": "Cs", "shells": [{"nucleus": "³⁹K", "count": 1, "role": "the defect's own", "place_Å": "0.00 0.00 0.00", "from_the_nearest_atom_with_the_most_spin_Å": 2.29, "neighbours": "5 N at 2.29 to 3.10 Å", "spin_on_each_atom": {"HSE06": 0.049, "DD-PBE0": 0.049, "r²SCAN": 0.049, "PBEsol": 0.052, "PBEsol on the mesh": 0.051}, "spin_in_its_sphere_in_HSE06": {"s": 0.001, "p": 0.026, "d": 0.011}, "isotropic_a_MHz": {"HSE06": 13.9, "DD-PBE0": 13.5, "PBEsol": -2.67, "PBEsol on the mesh": -0.18}, "axial_b_MHz": {"HSE06": 7.45, "DD-PBE0": 7.48, "r²SCAN": 7.6, "PBEsol": 8.2, "PBEsol on the mesh": 7.67}, "principal_values_in_HSE06_MHz": [28.8, 6.46, 6.45], "axis_of_b_in_HSE06": "0.82 -0.47 0.33", "quadrupole_coupling_eQVzz/h_MHz": {"HSE06": 5.39, "DD-PBE0": 5.41, "r²SCAN": 5.22, "PBEsol": 5.77, "PBEsol on the mesh": 5.12}, "η_in_HSE06": 0.25}, {"nucleus": "¹⁴N", "count": 1, "role": "the one with the most spin in HSE06", "place_Å": "-1.84 1.08 -0.83", "neighbours": "3 Al at 1.88 to 1.91 Å and 1 K at 2.29 Å", "spin_on_each_atom": {"HSE06": 0.793, "DD-PBE0": 0.79, "r²SCAN": 0.743, "PBEsol": 0.594, "PBEsol on the mesh": 0.594}, "spin_in_its_sphere_in_HSE06": {"s": 0.019, "p": 0.521}, "isotropic_a_MHz": {"HSE06": 24.5, "DD-PBE0": 23.8, "r²SCAN": 45.2, "PBEsol": 15.1, "PBEsol on the mesh": 15.0}, "core's_part_of_a_in_HSE06_MHz": -37.8, "axial_b_MHz": {"HSE06": 38.0, "DD-PBE0": 37.9, "r²SCAN": 36.3, "PBEsol": 28.2, "PBEsol on the mesh": 28.1}, "principal_values_in_HSE06_MHz": [100, -13.5, -13.5], "axis_of_b_in_HSE06": "0.82 -0.47 0.32", "quadrupole_coupling_eQVzz/h_MHz": {"HSE06": 5.09, "DD-PBE0": 5.08, "r²SCAN": 4.64, "PBEsol": 3.4, "PBEsol on the mesh": 3.39}, "η_in_HSE06": 0.03}, {"nucleus": "²⁷Al", "count": 2, "place_Å": "-3.07 -0.10 -0.04", "from_the_nearest_atom_with_the_most_spin_Å": 1.88, "neighbours": "4 N at 1.86 to 1.89 Å", "spin_on_each_atom": {"HSE06": -0.004, "DD-PBE0": -0.004, "r²SCAN": -0.005, "PBEsol": -0.002, "PBEsol on the mesh": -0.002}, "spin_in_its_sphere_in_HSE06": {"s": -0.003, "p": -0.006, "d": 0.003}, "isotropic_a_MHz": {"HSE06": -27.7, "DD-PBE0": -27.5, "r²SCAN": -27.0, "PBEsol": -19.5, "PBEsol on the mesh": -19.7}, "axial_b_MHz": {"HSE06": 0.72, "DD-PBE0": 0.72, "r²SCAN": 0.47, "PBEsol": 0.55, "PBEsol on the mesh": 0.56}, "principal_values_in_HSE06_MHz": [-28.7, -28.1, -26.2], "axis_of_b_in_HSE06": "0.49 0.73 -0.49", "quadrupole_coupling_eQVzz/h_MHz": {"HSE06": -4.88, "DD-PBE0": -4.88, "r²SCAN": -4.56, "PBEsol": -4.39, "PBEsol on the mesh": -4.35}, "η_in_HSE06": 0.82}, {"nucleus": "²⁷Al", "count": 1, "place_Å": "-1.45 0.85 -2.68", "from_the_nearest_atom_with_the_most_spin_Å": 1.91, "neighbours": "4 N at 1.87 to 1.91 Å", "spin_on_each_atom": {"HSE06": 0.002, "DD-PBE0": 0.002, "r²SCAN": 0.0, "PBEsol": 0.004, "PBEsol on the mesh": 0.004}, "spin_in_its_sphere_in_HSE06": {"s": -0.002, "p": -0.005, "d": 0.004}, "isotropic_a_MHz": {"HSE06": -21.9, "DD-PBE0": -21.7, "r²SCAN": -21.8, "PBEsol": -15.4, "PBEsol on the mesh": -15.2}, "axial_b_MHz": {"HSE06": 0.81, "DD-PBE0": 0.81, "r²SCAN": 0.63, "PBEsol": 0.66, "PBEsol on the mesh": 0.67}, "principal_values_in_HSE06_MHz": [-22.9, -22.5, -20.3], "axis_of_b_in_HSE06": "-0.50 0.29 0.82", "quadrupole_coupling_eQVzz/h_MHz": {"HSE06": 7.28, "DD-PBE0": 7.27, "r²SCAN": 6.71, "PBEsol": 6.1, "PBEsol on the mesh": 6.09}, "η_in_HSE06": 0.01}, {"nucleus": "¹⁴N", "count": 2, "place_Å": "-4.55 0.82 -0.65", "from_the_nearest_atom_with_the_most_spin_Å": 2.73, "neighbours": "4 Al at 1.86 to 1.90 Å", "spin_on_each_atom": {"HSE06": 0.044, "DD-PBE0": 0.045, "r²SCAN": 0.048, "PBEsol": 0.051, "PBEsol on the mesh": 0.051}, "spin_in_its_sphere_in_HSE06": {"s": 0.002, "p": 0.034}, "isotropic_a_MHz": {"HSE06": 4.67, "DD-PBE0": 4.62, "r²SCAN": 5.36, "PBEsol": 2.81, "PBEsol on the mesh": 3.04}, "core's_part_of_a_in_HSE06_MHz": -2.44, "axial_b_MHz": {"HSE06": 2.64, "DD-PBE0": 2.66, "r²SCAN": 2.87, "PBEsol": 2.86, "PBEsol on the mesh": 2.79}, "principal_values_in_HSE06_MHz": [9.96, 2.03, 2.03], "axis_of_b_in_HSE06": "0.99 0.12 -0.09", "quadrupole_coupling_eQVzz/h_MHz": {"HSE06": -0.24, "DD-PBE0": -0.23, "r²SCAN": -0.23, "PBEsol": -0.21, "PBEsol on the mesh": -0.23}, "η_in_HSE06": 0.34}, {"nucleus": "²⁷Al", "count": 2, "place_Å": "-2.98 5.34 -0.07", "from_the_nearest_atom_with_the_most_spin_Å": 4.48, "neighbours": "4 N at 1.87 to 1.90 Å", "spin_on_each_atom": {"HSE06": 0.005, "DD-PBE0": 0.005, "r²SCAN": 0.005, "PBEsol": 0.005, "PBEsol on the mesh": 0.005}, "spin_in_its_sphere_in_HSE06": {"p": 0.003, "d": 0.001}, "isotropic_a_MHz": {"HSE06": 4.78, "DD-PBE0": 4.91, "r²SCAN": 4.32, "PBEsol": 1.6, "PBEsol on the mesh": 3.35}, "axial_b_MHz": {"HSE06": 1.51, "DD-PBE0": 1.52, "r²SCAN": 1.61, "PBEsol": 1.69, "PBEsol on the mesh": 1.65}, "principal_values_in_HSE06_MHz": [7.79, 3.27, 3.26], "axis_of_b_in_HSE06": "-0.02 0.95 0.31", "quadrupole_coupling_eQVzz/h_MHz": {"HSE06": -2.8, "DD-PBE0": -2.8, "r²SCAN": -2.66, "PBEsol": -2.47, "PBEsol on the mesh": -2.45}, "η_in_HSE06": 0.93}, {"nucleus": "²⁷Al", "count": 1, "place_Å": "-4.53 2.62 -0.07", "from_the_nearest_atom_with_the_most_spin_Å": 3.19, "neighbours": "4 N at 1.88 to 1.91 Å", "spin_on_each_atom": {"HSE06": -0.001, "DD-PBE0": -0.001, "r²SCAN": -0.001, "PBEsol": 0.0, "PBEsol on the mesh": 0.0}, "isotropic_a_MHz": {"HSE06": 1.3, "DD-PBE0": 1.33, "r²SCAN": 1.05, "PBEsol": 0.56, "PBEsol on the mesh": 0.64}, "axial_b_MHz": {"HSE06": 0.72, "DD-PBE0": 0.72, "r²SCAN": 0.71, "PBEsol": 0.61, "PBEsol on the mesh": 0.63}, "principal_values_in_HSE06_MHz": [2.73, 0.64, 0.52], "axis_of_b_in_HSE06": "0.81 -0.46 -0.37", "quadrupole_coupling_eQVzz/h_MHz": {"HSE06": 2.53, "DD-PBE0": 2.53, "r²SCAN": 2.48, "PBEsol": 2.44, "PBEsol on the mesh": 2.45}, "η_in_HSE06": 0.4}, {"nucleus": "²⁷Al", "count": 2, "place_Å": "-4.52 0.81 -2.56", "from_the_nearest_atom_with_the_most_spin_Å": 3.2, "neighbours": "4 N at 1.88 to 1.90 Å", "spin_on_each_atom": {"HSE06": -0.001, "DD-PBE0": -0.001, "r²SCAN": -0.001, "PBEsol": 0.0, "PBEsol on the mesh": 0.0}, "isotropic_a_MHz": {"HSE06": 1.22, "DD-PBE0": 1.24, "r²SCAN": 1.2, "PBEsol": 0.96, "PBEsol on the mesh": 0.73}, "axial_b_MHz": {"HSE06": 0.53, "DD-PBE0": 0.53, "r²SCAN": 0.5, "PBEsol": 0.44, "PBEsol on the mesh": 0.44}, "principal_values_in_HSE06_MHz": [2.27, 0.72, 0.65], "axis_of_b_in_HSE06": "0.84 0.07 0.54", "quadrupole_coupling_eQVzz/h_MHz": {"HSE06": 2.25, "DD-PBE0": 2.26, "r²SCAN": 2.21, "PBEsol": 2.15, "PBEsol on the mesh": 2.12}, "η_in_HSE06": 0.77}], "agreement_between_methods": {"about": "Each is against HSE06. The overlap is 1 − Σ|s − s′|/Σ(|s| + |s′|) over all atoms, and is 1 where their spins are the same. The counts and the mean are over the shells above that have a principal value of 5 MHz or more in HSE06, and the mean is of the changes' sizes, in the principal value whose axis lies nearest to that of HSE06's largest. DD-PBE0 has nearly HSE06's share of exact exchange in this host, so their agreement is little test.", "DD-PBE0": {"overlap_of_the_atoms'_spins": 1.0, "shells_with_the_same_sign_of_a": "6 of 6", "same_strongest_shell": true, "mean_change_in_the_largest_principal_value_percent": 1}, "r²SCAN": {"overlap_of_the_atoms'_spins": 0.94, "shells_with_the_same_sign_of_a": "6 of 6", "same_strongest_shell": true, "mean_change_in_the_largest_principal_value_percent": 8}, "PBEsol": {"overlap_of_the_atoms'_spins": 0.8, "shells_with_the_same_sign_of_a": "5 of 6", "same_strongest_shell": true, "mean_change_in_the_largest_principal_value_percent": 32}}, "host_crystal": {"space_group": "P6_3mc", "primitive_cell_Å": ["3.1071 0.0000 0.0000", "-1.5536 2.6908 0.0000", "0.0000 0.0000 4.9789"], "supercell_matrix": [[-4, 0, 0], [1, -2, 2], [2, 5, 0]], "nearest_image_Å": 12.4}, "run_times": ["a rough start in PBEsol or PBEsol+U, an HSE06 relaxation, and the couplings in HSE06 and then in the three other methods, and in PBEsol on a mesh, in VASP (160 atoms): 2,761 s on 16 vCPUs (AMD EPYC)."]}